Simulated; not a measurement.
{"series": "The residual resistivity of TiSi2 (C54) with vacancies on sites of Ti", "what_changes": "their number", "about": "These values are gathered from the members' own records, and the series may have further members that aren't given here. A pair of members is compared in the methods that have both. The methods disagree on it if two put it in opposite orders, each by more than any stated margin, and it's otherwise too close to tell if one is within that margin. Signs are counted likewise. A percentage is null where the mean size is within the margin. Agreement between methods doesn't show that they're right.", "quantities": [{"quantity": "the residual resistivity, in µΩ·cm", "methods_and_checks": ["The Kubo–Greenwood formula on plane-wave DFT in VASP, with our own extrapolation from an added scattering rate η to none, in three random supercells of about 200 sites, with their atoms at rest after relaxations by a learned potential and then PBEsol. The cells' scatter leaves a value unsure by several per cent or more, in all the methods alike, so close members' order is unsure. We didn't calculate whether a crystal would hold so much disorder. We compared about 680 of our results with about 3 defects for each 100 sites, in PBEsol, with the dilute limit by another method and program, which they needn't match exactly. In hosts with ample carriers, about 530 defects with no spin gave a median of 0.99 times that limit, with four fifths between 0.78 and 1.22 times, and all between 0.3 and 2.5. Another 70 weak scatterers, whose limit is under 5 µΩ·cm, gave 0.8 to 2.3 times, and 34 that were run with spin 0.2 to 1.9. In semimetals and other hosts with few carriers, 46 gave 0.1 to 3.3 times. That leaves out the cases that we call unresolved and ten whose guests lay in another place, and no larger amount was compared. The functionals share these errors, so their spread is no bound on them. This method narrowly passed its lab check on crystals. r²SCAN (or PBEsol, for three with moments) was off by a factor of 1.32 on average, where our limit for passing is 1.35, against the measured residual resistivities of 21 crystals with 2 to 26% of vacancies or solutes. It gave 0.6 to 1.3 times the measured value, but 3.5 times for one nitride whose perfect crystal is unstable. It put in the right order all ten pairs that differ only in amount, and whose measured values differ by over 20%. None had interstitials or exchanged atoms, and none was of NiAl, TiN, Ru, Mo, Rh or Ir."], "members": [{"member": "2.9 for each 100 of all its sites, which is 9% of its Ti sites", "r²SCAN": 75.7, "PBEsol": 77.2, "LDA": 78.0}, {"member": "6.2 for each 100 of all its sites, which is 19% of its Ti sites", "r²SCAN": 115.0, "PBEsol": 115.0, "LDA": 116.0}, {"member": "11.9 for each 100 of all its sites, which is 36% of its Ti sites", "r²SCAN": 130.0, "PBEsol": 129.0, "LDA": 130.0}], "agreement": {"margin": 2.0, "all methods": {"on_each_member's_sign": {"agree": 3, "disagree": 0}, "on_each_pair's_order": {"agree": 3, "disagree": 0}}, "PBEsol against r²SCAN": {"on_each_member's_sign": {"agree": 3, "disagree": 0}, "on_each_pair's_order": {"agree": 3, "disagree": 0}, "mean_difference": 0.167, "mean_absolute_difference_as_percent_of_the_mean_size": 0.8, "mean_absolute_difference_in_changes_between_members_as_percent_of_their_mean_size": 4.6}, "LDA against r²SCAN": {"on_each_member's_sign": {"agree": 3, "disagree": 0}, "on_each_pair's_order": {"agree": 3, "disagree": 0}, "mean_difference": 1.1, "mean_absolute_difference_as_percent_of_the_mean_size": 1.0, "mean_absolute_difference_in_changes_between_members_as_percent_of_their_mean_size": 4.2}}}]}